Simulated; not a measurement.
{"material": "amorphous In₆₄Sn₂₉Ga₇ oxide", "nominal_atomic_percent": {"Ga": 2.65, "In": 24.2, "O": 62.19, "Sn": 10.96}, "how_its_cells_were_made": "The learned potential PET-MAD-S 1.6 cooled 6 melts of about 100 atoms (starting temperature 3500 to 3900 K) at 78 to 260 K/ps, with its pressure corrected to DFT's, to 45% of their starting temperature, and then to 300 K in a few ps. VASP, in r²SCAN+rVV10 without spin, then relaxed each glass's atoms and volume at 0 K. Springs kept the hot anions from pairing. So fast a quench leaves more disorder than a real glass has, and the composition may really crystallise or unmix.", "cell": "Number 4 of 6. One cell's values scatter about the glass's.", "atoms_in_the_cell": {"Ga": 3, "In": 25, "O": 64, "Sn": 11}, "structure": {"method": "A learned potential's quench, last relaxed in r²SCAN+rVV10 by our DFT code.", "cubic_cell_side_angstrom": 10.966, "positions_angstrom": {"Ga": [[0.43, 5.46, 0.48], [10.53, 1.15, 6.4], [1.75, 3.37, 1.7]], "In": [[5.4, 3.94, 1.03], [1.9, 9.26, 5.55], [8.79, 0.45, 9.62], [10.06, 8.8, 6.62], [10.21, 3.77, 4.53], [8.41, 5.65, 1.98], [8.09, 4.08, 9.84], [5.49, 4.43, 6.86], [8.14, 7.76, 9.56], [3.03, 4.62, 9.45], [6.95, 8.64, 2.37], [7.97, 6.21, 5.12], [9.32, 10.62, 3.89], [0.7, 2.69, 9.19], [4.76, 10.46, 5.14], [2.27, 5.66, 6.47], [3.3, 6.3, 1.31], [2.55, 2.24, 6.56], [3.15, 9.31, 2.33], [1.24, 7.74, 9.15], [4.7, 6.81, 4.33], [1.34, 1.17, 3.79], [5.35, 1.86, 8.82], [4.85, 7.66, 7.52], [2.48, 10.55, 8.43]], "O": [[9.1, 7.03, 6.61], [6.05, 6.4, 6.07], [0.62, 2.41, 5.49], [1.86, 3.92, 7.78], [10.49, 1.68, 10.68], [3.32, 7.66, 5.92], [7.35, 0.28, 3.05], [7.21, 4.66, 0.63], [3.12, 10.9, 6.49], [1.81, 1.31, 1.62], [3.17, 2.43, 9.63], [9.91, 3.73, 8.72], [6.38, 0.79, 5.6], [9.03, 8.95, 2.71], [2.65, 7.36, 3.13], [8.01, 1.68, 0.42], [9.77, 4.43, 0.66], [10.36, 7.58, 10.13], [6.47, 3.63, 8.62], [3.98, 5.72, 7.89], [9.12, 1.62, 4.92], [3.55, 3.08, 1.81], [5.71, 9.42, 6.73], [8.48, 3.32, 3.0], [9.61, 5.74, 3.73], [5.4, 2.02, 0.05], [6.05, 7.99, 9.27], [1.92, 10.95, 10.38], [0.18, 10.76, 5.18], [0.34, 8.07, 4.84], [4.71, 5.28, 2.73], [6.55, 9.86, 0.57], [10.76, 6.77, 1.73], [5.84, 2.38, 2.73], [0.94, 5.16, 4.94], [10.29, 0.71, 2.34], [0.63, 6.33, 7.7], [3.14, 2.15, 4.48], [6.87, 0.44, 8.77], [6.99, 6.73, 3.32], [8.63, 9.36, 8.31], [0.26, 3.03, 2.76], [3.85, 4.9, 5.24], [0.93, 9.19, 7.58], [8.9, 4.43, 6.06], [6.19, 3.66, 4.94], [1.33, 3.81, 10.87], [1.04, 1.17, 7.8], [4.49, 2.58, 7.1], [0.93, 9.32, 1.55], [4.14, 8.2, 0.87], [4.36, 5.25, 10.85], [1.62, 5.2, 2.08], [3.3, 8.58, 8.98], [4.34, 0.01, 1.53], [8.35, 5.87, 8.85], [1.85, 6.31, 10.52], [9.17, 0.81, 7.55], [9.75, 10.12, 10.92], [8.12, 7.5, 0.74], [4.34, 0.02, 9.61], [2.74, 10.43, 3.98], [8.48, 9.65, 5.55], [5.14, 8.89, 3.62]], "Sn": [[3.42, 1.25, 0.26], [0.42, 0.1, 0.71], [6.35, 0.79, 1.38], [0.68, 6.56, 3.56], [4.93, 9.21, 10.33], [7.27, 2.09, 4.26], [9.82, 5.4, 7.57], [7.41, 10.53, 7.01], [4.39, 3.54, 3.82], [9.58, 2.52, 1.51], [10.0, 8.43, 1.01]]}}, "density": {"method": "The volume that VASP's r²SCAN+rVV10 gave after the learned potential's quench.", "known_error": "It was 4% from the measured density (root mean square) in 45 oxide glasses and dense films.", "g_per_cm3": 6.81}, "thermal_conductivity": {"method": "Calculated by the harmonic theory of Allen and Feldman, in r²SCAN+rVV10 without spin, by our plane-wave PAW DFT code. That relaxed the cell's atoms again at its volume, to 0.003 eV/Å, and found its force constants by perturbation theory, at 500 eV and Γ. They were interpolated to 4×4×4 wavevectors, with the long-ranged forces of the Born charges. A mode's diffusivity sums its couplings to the others by the heat flux, and we gave that sum's delta function a Gaussian's standard deviation of 0.99 meV, which is four spacings of the lower half of the modes. The modes have Bose–Einstein statistics, and the structure is frozen at every temperature. Anharmonicity, the long free paths of sound waves, any electrons' heat and a film's interfaces are left out.", "known_error": "It usually reads low, and it failed its check on films. For about 55 bulk oxide glasses at room temperature, it gave a median 0.8 of the measured value, and 0.65 to 1.1 for eight in ten. About a quarter of those were measured as diffusivities, which we multiplied by our own heat capacities. For 19 oxide and nitride films the median was 0.8 too, but that range was 0.5 to 1.6, and it predicted the changes between one laboratory's films no better than assuming none. In–Zn and In–Ga–Zn oxides read 0.45 to 0.75, and no oxide of Hf or Zr could be checked. Other temperatures are nearly unchecked, and the cold values can be much lower still, as Si₃N₄'s was at 100 K.", "at_300_k_w_per_m_k": 0.811, "along_x_y_and_z_at_300_k_w_per_m_k": [0.824, 0.77, 0.838], "by_temperature_w_per_m_k": {"100 K": 0.442, "150 K": 0.591, "200 K": 0.693, "250 K": 0.763, "300 K": 0.811, "400 K": 0.869, "500 K": 0.9, "600 K": 0.918}}, "dielectric_response": {"method": "Perturbation theory in r²SCAN+rVV10 by our DFT code, on a shifted 2×2×2 mesh, with the ions' part from the harmonic modes at Γ. One soft mode can dominate that part in a cell.", "known_error": "These weren't themselves checked against measurements. In 356 oxide cells both constants were a median 2% above those of a method in VASP, whose static constant erred by about 25% against measured oxides. That one was 1.6 to 1.8 times too high for five of nine films with much La or Zr, and only 0.4 to 0.6 of the four highest measured constants, those of Nb₂O₅, SrTa₂O₆, LaLuO₃ and a bismuth borate.", "electronic_dielectric_constant": 4.43, "static_dielectric_constant": 15.8, "mean_born_charges_e": {"Ga": 3.03, "In": 3.35, "O": -2.14, "Sn": 4.02}}, "notes_on_the_results": {"remarks": ["3 of the 6 melts showed Bragg peaks at first, and ended amorphous only when cooled again, faster."]}, "run_times": ["r²SCAN+rVV10 relaxation, perturbation theory with a field and Allen–Feldman sums in our DFT code (103 atoms): 731 s on 16 vCPUs (AMD EPYC)."]}